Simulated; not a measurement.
{"formula": "C8H8Cl2CoN4", "space_group": "I4_122", "property": "electronic permittivity and Born charges", "method": {"name": "HSE06 perturbation theory, with the ions held, on the structure from r²SCAN+rVV10, in its magnetic order", "program": "dft", "known_error": "In our tests of HSE06 on 15 magnetic insulators, beside four in which it gave no value or didn't finish, the electronic permittivity was typically 6% from the measured one, and no crystal's mean error was much over 10%, except in two compounds of Eu, whose values were 20 and 51% too high, but no tested crystal was molecular or hydrogen-bonded."}, "notes": ["The indices and the reflectance, at normal incidence, hold well below the gap and above the vibrations, and the polarisability is by Clausius and Mossotti's relation. A single permittivity is a mean over directions, and the single index and the reflectance follow from the mean electronic permittivity. The principal indices are listed lowest first, and the birefringence is their spread.", "Tensors have x along a and y in the plane of a and b, and a Born tensor is that of the atom at its site's listed position, with a row for each direction of the field. An element's sites are numbered in the structure's order.", "The structure's stability wasn't tested in HSE06.", "The remaining notes are on the crystal's structure and ground state.", "Without a U, the gap in r²SCAN+rVV10 of a compound with moments on an open d shell can be several times too narrow.", "r²SCAN+rVV10 can choose the wrong magnetic order, or give one to a crystal that really has none."], "values": {"electronic_permittivity": 2.89, "refractive_index": 1.7, "principal_refractive_indices": [1.693, 1.693, 1.712], "birefringence": 0.018, "reflectance_below_the_gap": 0.067, "electronic_polarisability_Å3_per_formula_unit": 24.1, "electronic_permittivity_tensor": [[2.87, 0, 0], [0, 2.87, 0], [0, 0, 2.93]], "born_charges_e": [{"site": "Co", "mean": 1.99, "tensor": [[2.02, -0.11, 0], [-0.11, 2.02, 0], [0, 0, 1.93]]}, {"site": "C1", "mean": 0.46, "tensor": [[0.5, 0, 0], [0, 0.33, 0.23], [0, 0.24, 0.53]]}, {"site": "C2", "mean": -0.36, "tensor": [[0.02, 0, 0], [0, -0.34, -0.52], [0, -0.38, -0.75]]}, {"site": "C3", "mean": 0.42, "tensor": [[0.25, -0.26, 0.3], [0.1, 0.5, 0.15], [0.22, -0.34, 0.49]]}, {"site": "N", "mean": -0.73, "tensor": [[-0.98, 0.07, 0.13], [-0.14, -0.48, -0.27], [-0.13, -0.28, -0.73]]}, {"site": "H1", "mean": 0.18, "tensor": [[0.14, 0, 0], [0, 0.16, 0.03], [0, 0, 0.25]]}, {"site": "H2", "mean": 0.18, "tensor": [[0.13, 0, 0], [0, 0.11, 0.03], [0, 0.01, 0.29]]}, {"site": "H3", "mean": 0.16, "tensor": [[0.16, -0.02, -0.02], [-0.08, 0.21, -0.07], [-0.03, -0.05, 0.12]]}, {"site": "Cl", "mean": -1.15, "tensor": [[-1.21, 0.2, -0.02], [0.2, -1.21, -0.02], [-0.11, -0.11, -1.04]]}]}, "structure": {"cell": {"a": 7.295, "c": 19.669}, "sites": [["Co", "4a", 0, 0, 0], ["C", "8f", 0.0616, 0.25, 0.125], ["C", "8f", 0.4284, 0.25, 0.125], ["C", "16g", 0.1646, 0.1704, 0.3242], ["N", "16g", 0.146, 0.1598, 0.075], ["H", "8f", 0.5764, 0.25, 0.125], ["H", "8f", 0.9134, 0.25, 0.125], ["H", "16g", 0.0971, 0.1044, 0.2818], ["Cl", "8e", 0.233, 0.767, 0]], "relaxed_in": "r²SCAN+rVV10", "starting_structure": "a measured one from the Crystallography Open Database"}, "ground_state": {"method": "r²SCAN+rVV10", "program": "dft", "energy_above_hull_meV_per_atom": 223, "magnetic_order": "antiferromagnetic"}, "run_times": {"this_property": ["HSE06 single point (46 atoms, 9 k-points, spin-polarised): 83 s on 16 vCPUs (Intel Xeon).", "HSE06 DFPT permittivity and Born charges with their ground state (46 atoms, 9 k-points, further k-points of its own for the field's response, spin-polarised): 11 min on 32 vCPUs (Intel Xeon).", "Together these used 6.0 vCPU-hours."]}}